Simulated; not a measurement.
{"material": "amorphous Cu₆₇W₃₃", "nominal_atomic_percent": {"Cu": 67.0, "W": 33.0}, "how_its_cells_were_made": "The learned potential PET-MAD-S 1.6 cooled 6 melts of about 100 atoms (starting temperature 2000 to 2400 K) at 16 to 54 K/ps, with its pressure corrected to DFT's, to 45% of their starting temperature, and then to 300 K in a few ps. VASP, in r²SCAN at one k-point, without spin, then relaxed each glass's atoms and volume at 0 K. So fast a quench leaves more disorder than a real glass has, and the composition may really crystallise or unmix.", "caution": "Some of these results are doubtful; see the notes after them.", "cell": "Number 5 of 6. One cell's values scatter about the glass's.", "atoms_in_the_cell": {"Cu": 66, "W": 33}, "structure": {"method": "A learned potential's quench, relaxed in r²SCAN by VASP.", "cubic_cell_side_angstrom": 10.976, "positions_angstrom": {"Cu": [[9.51, 5.79, 3.57], [8.07, 5.13, 10.04], [6.18, 4.94, 5.22], [0.22, 7.98, 3.49], [7.75, 6.83, 5.11], [10.44, 4.88, 10.32], [6.97, 2.94, 6.42], [4.57, 5.83, 2.33], [1.89, 1.65, 1.78], [1.34, 6.28, 7.99], [5.24, 7.01, 4.48], [1.07, 5.63, 3.7], [1.27, 9.36, 10.1], [8.84, 6.83, 0.65], [1.81, 0.72, 10.47], [3.84, 8.03, 1.18], [9.87, 6.1, 7.99], [9.4, 10.35, 8.63], [10.44, 0.44, 10.45], [10.84, 6.38, 1.57], [9.09, 3.79, 8.19], [6.93, 5.67, 2.97], [2.65, 4.32, 6.92], [7.98, 1.44, 8.47], [2.1, 9.56, 3.09], [3.21, 3.81, 1.57], [4.48, 1.31, 1.89], [10.17, 6.93, 5.66], [0.44, 4.77, 5.96], [7.39, 8.76, 0.63], [2.48, 2.32, 8.56], [3.57, 2.18, 10.84], [6.47, 6.46, 0.64], [8.91, 4.74, 5.78], [0.66, 10.54, 1.37], [7.14, 10.24, 2.57], [7.52, 5.62, 7.49], [9.36, 2.37, 6.2], [2.2, 5.97, 1.45], [9.81, 9.1, 10.91], [3.1, 10.34, 0.96], [5.5, 1.57, 7.83], [5.91, 5.85, 9.35], [4.66, 9.98, 2.9], [1.54, 7.26, 5.61], [2.34, 7.23, 10.19], [10.88, 7.2, 9.99], [3.56, 5.16, 4.47], [9.54, 9.94, 2.26], [10.18, 0.17, 6.42], [10.42, 1.78, 8.36], [8.35, 7.86, 2.85], [2.05, 4.59, 10.2], [6.73, 3.52, 8.86], [8.19, 0.03, 0.28], [0.57, 3.92, 8.22], [0.53, 2.67, 10.4], [2.89, 7.33, 3.45], [5.52, 10.27, 0.62], [3.66, 6.59, 6.29], [4.37, 3.77, 9.35], [1.31, 8.22, 1.23], [3.65, 6.07, 8.58], [5.15, 4.68, 7.28], [5.91, 8.0, 2.44], [4.15, 5.72, 10.97]], "W": [[6.0, 3.81, 0.72], [3.0, 0.74, 4.09], [5.79, 7.5, 7.27], [6.09, 1.51, 10.35], [2.83, 8.7, 7.75], [3.93, 10.78, 9.37], [6.67, 9.19, 4.86], [3.86, 9.13, 5.17], [7.77, 3.29, 3.86], [1.26, 1.97, 6.1], [7.05, 1.82, 1.87], [7.91, 7.64, 9.36], [0.06, 8.54, 7.64], [1.17, 10.92, 8.12], [4.34, 2.8, 5.66], [2.1, 3.19, 3.95], [10.45, 3.33, 4.0], [8.39, 8.52, 7.07], [7.57, 0.11, 6.37], [0.33, 0.64, 3.87], [6.85, 10.0, 9.24], [5.35, 9.94, 7.16], [4.82, 8.32, 9.69], [3.35, 0.54, 6.72], [0.35, 3.89, 1.69], [8.66, 4.33, 1.51], [9.98, 1.67, 1.75], [1.22, 9.85, 5.6], [8.66, 0.81, 4.1], [9.43, 9.29, 4.8], [5.66, 0.86, 4.57], [8.71, 2.6, 10.65], [5.15, 3.44, 3.28]]}}, "density": {"method": "The volume that VASP's r²SCAN gave after the learned potential's quench.", "known_error": "Against 31 measured amorphous metals it was 3% high on average, and its root-mean-square error in a change was 9%.", "g_per_cm3": 12.9}, "resistivity": {"method": "Calculated by the Kubo–Greenwood formula, in r²SCAN without spin, by our plane-wave PAW DFT code, at 500 eV on a shifted 3×3×3 mesh. The formula's delta function is broadened to a half-width of 0.1 eV at 1/e of its height. The conductivity is averaged over the axes. The structure is VASP's relaxed one, with no thermal motion, so the temperature enters only by the Fermi function. Spin–orbit coupling, localisation beyond the cell, and a real sample's impurities, voids and surfaces are left out.", "known_error": "It narrowly missed our bar on 93 measured amorphous metals with under 40% of Mn, Fe and Co. It was about 10% low on average, and the root-mean-square error of the logarithm was 26% (32% among films), against 53% for one constant. By a split made afterwards, the 71 that are based on transition metals give 21% against 28%, with 83% of clearly different pairs in the right order, where our bar is 85%. All ten that measure over 300 µΩ cm came out at 0.4 to 0.7 of that. Only one of the 93 held nitrogen, and none was a boride or phosphide of an early transition metal.", "cautions": ["Some of these results are doubtful; see the notes after them."], "at_300_k_microohm_cm": 134.0, "at_other_broadenings_microohm_cm": {"0.05 eV": 152.0, "0.2 eV": 132.0, "0.4 eV": 131.0}, "notes_on_the_results": {"cautions": ["In this cell, Bragg reflections are stronger than in most of our glasses, and such partial order can lower the resistivity.", "Among the checked alloys that were calculated at 100 to 200 µΩ cm, one constant did as well as this method (22%), so a small difference from another such alloy may not be real."]}}, "density_of_states": {"method": "Our sums over the same levels, in r²SCAN without spin, by our plane-wave PAW DFT code, each broadened by exp(−x²/s²) with s = 0.15 eV, and counting both spins.", "known_error": "It wasn't checked against measurements. A measured Sommerfeld coefficient is larger than the bare one, by the electrons' coupling to vibrations and spins.", "at_the_fermi_level_per_ev_and_atom": 0.48}, "notes_on_the_results": {"caution": ["Some or all of this alloy's cells have partly unmixed, into domains about as wide as a cell. So the values can depend on the cell's size, and needn't be a uniform glass's."]}, "run_times": ["r²SCAN ground state and Kubo–Greenwood sums in our DFT code (99 atoms): 272 s on 16 vCPUs (AMD EPYC)."]}